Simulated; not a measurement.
{"formula": "ZrZnAl", "space_group": "P-6m2", "property": "plasma frequency and Fermi velocity", "method": {"name": "r²SCAN", "program": "The DFT code and BoltzTraP2 26.3.1", "known_error": "In our tests on 28 metals, its plasma frequencies missed the measured ones by 13% in the median and were mostly too high, most of all in the magnets Fe and FeSn, at 1.7 and 2.6 times the measured."}, "notes": ["BoltzTraP2 interpolated the bands from 297 irreducible k-points. The sums over the Fermi surface are at 300 K, without spin–orbit coupling. The plasma frequency is Drude's, unscreened. All electrons are taken to have one mean free path λ, which isn't calculated. Correlations that make electrons heavier are left out."], "structure": {"cell": {"a": 4.32, "c": 3.232}, "sites": [["Zr", "1a", 0, 0, 0], ["Zn", "1d", "1/3", "2/3", 0.5], ["Al", "1f", "2/3", "1/3", 0.5]], "relaxed_in": "r²SCAN", "starting_structure": "a calculated one from the Alexandria database"}, "values": {"plasma_frequency_eV": 3.92, "rms_fermi_velocity_1e5_m_per_s": 5.5, "resistivity_times_mean_free_path_1e-16_ohm_m2": 18.0, "lowest_plasma_frequency_eV": 2.81, "highest_plasma_frequency_eV": 5.5, "resistivity_times_mean_free_path_along_best_axis_1e-16_ohm_m2": 9.58, "resistivity_times_mean_free_path_along_worst_axis_1e-16_ohm_m2": 31.9}, "ground_state": {"method": "r²SCAN", "program": "dft", "energy_above_hull_meV_per_atom": 11, "magnetic_order": "none"}, "notes_on_the_results": {"notes": ["The plasma frequency is 2.81 eV in the ab plane and 5.50 along c, with a root mean square of 3.92. On their own k-mesh, these sums have 0.34 states per eV and atom at the Fermi level.", "The resistivity times λ is 31.9 × 10⁻¹⁶ Ω m² in the ab plane and 9.58 along c, with a harmonic mean of 18.0.", "The remaining notes are on the crystal's structure and ground state.", "The crystal lies 11 meV per atom above another structure of this formula, one built by analogy with a form of HfZnAl, in space group Imma."]}, "run_times": {"this_property": ["r²SCAN single point with band energies, 3 runs (3 atoms, 972 k-points): from 8 s (bands at 128 k-points) to 9 s (bands at 320 k-points) on 4 vCPUs (AMD EPYC), summing to 25 s.", "BoltzTraP2, band interpolation and Boltzmann transport, 2 runs (3 atoms, 3 bands): 4 s (128 irreducible k-points) and 5 s (297 irreducible k-points) on 4 vCPUs (Intel Xeon).", "Together these used 2.3 vCPU-minutes."]}}